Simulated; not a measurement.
{"formula": "Ca2ZnTeO6", "space_group": "R-3", "property": "band gap", "method": {"name": "HSE06, without phonons or spin–orbit coupling, but for the values that name the coupling", "program": "our DFT code", "known_error": "In our tests on crystals other than halides to which it gave 4 to 6 eV, HSE06 missed 14 measured band gaps by 0.4 eV on average, nearly always too narrow, and 28 edges of absorption by as much, either way."}, "notes": ["The change that spin–orbit coupling makes to the gap is from HSE06 made self-consistent with it.", "Coordinates of k are in the reciprocal axes of the conventional cell."], "structure": {"cell": {"a": 5.554, "c": 13.302}, "sites": [["Ca", "6c", 0, 0, 0.2544], ["Zn", "3a", 0, 0, 0], ["Te", "3b", 0, 0, 0.5], ["O", "18f", 0.0198, 0.4269, 0.2493]], "relaxed_in": "r²SCAN", "starting_structure": "a calculated one from the Alexandria database"}, "values": {"band_gap_eV": 4.15, "gap_type": "indirect", "valence_top_at": "zone-boundary point k = (0, 0.5, 1)", "conduction_bottom_at": "Γ", "least_direct_gap_eV": 4.19, "least_direct_gap_at": "Γ", "band_gap_with_spin_orbit_eV": 4.15, "least_direct_gap_with_spin_orbit_eV": 4.18}, "ground_state": {"method": "r²SCAN", "program": "our DFT code", "energy_above_hull_meV_per_atom": 62, "band_gap_eV": 3.07, "band_gap_with_spin_orbit_eV": 3.07, "magnetic_order": "none"}, "repeats": [{"of": "relaxation and ground state", "report": ["VASP relaxed Ca₂ZnTeO₆ again in r²SCAN, from our DFT code's structure but with its own starting spins, with VASP's own PAW files and energies of the elements. Our DFT code's values are in brackets.", "It has space group R-3, with a = 5.551 Å (5.554 Å), c = 13.292 Å (13.302 Å), and no atom shifted by more than 0.004 Å within the cell.", "Formation energy: −2.232 eV per atom (−2.214).", "Volume: 11.82 Å³ per atom (11.85).", "Gap in HSE06: 4.15 eV (4.15).", "Gap in r²SCAN: 3.10 eV (3.07).", "For the gap, VASP ran HSE06 on a coarse k-mesh. Its gap is corrected by the change in our DFT code's from that mesh to the ground state's, which is under 0.01 eV."], "run_times": {"this_calculation": ["The learned potential PET-OMat, finite-difference Hessian to precondition DFT's relaxation (10 atoms): 11 s on 4 vCPUs (AMD EPYC).", "Our DFT code, HSE06 single point with band energies (10 atoms, 3×3×3 k-mesh, bands at 2 k-points): 12 s on 16 vCPUs (AMD EPYC)."]}}], "notes_on_the_results": {"notes": ["The remaining notes are on the crystal's structure and ground state.", "The crystal's relaxation began in space group R3 with 10 atoms in the primitive cell, and ended within 0.03 Å of the higher symmetry of space group R-3."]}, "run_times": {"this_property": ["Our DFT code, HSE06 single point with band energies, 2 runs (10 atoms): 12 s (3×3×3 k-mesh, bands at 1 k-point) and 18 s (50 k-points, bands at 3 k-points) on 16 vCPUs (AMD EPYC).", "Our DFT code, HSE06+SOC single point with band energies (10 atoms, 3×3×3 k-mesh, bands at 1 k-point): 43 s on 16 vCPUs (AMD EPYC).", "Together these used 19 vCPU-minutes."]}}